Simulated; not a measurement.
{"formula": "Na2ZnSi2O6", "space_group": "C2/c", "property": "effective masses", "method": {"name": "r²SCAN without spin–orbit coupling or phonons, as the bare bands' conductivity masses, averaged over each edge's carriers at 300 K", "program": "The DFT code and BoltzTraP2 26.3.1", "known_error": "In our tests against HSE06 with spin–orbit coupling, r²SCAN's mean masses were 8% off for the electrons of 12 semiconductors and 13% off for the holes of nine, which were mostly too light."}, "notes": ["A carrier's mass is the harmonic mean over directions.", "The distance to the next band is the least at one k-point, among the states within 0.1 eV of the edge.", "The remaining notes are on the crystal's structure and ground state.", "A real form can lie above another if it is made at high pressure or temperature. DFT can also misrank two forms, as r²SCAN puts rutile above anatase, and hcp Co above bcc.", "The gap in r²SCAN is typically 20 to 30% too narrow, by our tests."], "values": {"electron_mass_mₑ": 0.48, "electron_masses_by_direction_mₑ": {"along b": 0.47, "at 21° from [101]": 0.48, "at 5° from [10−1]": 0.51}, "electron_density_of_states_mass_mₑ": 0.48, "effective_density_of_conduction_states_at_300_K_per_cm3": 8.3e+18, "conduction_bottom_at": "Γ", "distance_to_the_next_conduction_band_eV": 1.56, "hole_mass_mₑ": 2.6, "hole_masses_by_direction_mₑ": {"at 10° from [101]": 1.3, "at 17° from [10−1]": 4.7, "along b": 5.5}, "hole_density_of_states_mass_mₑ": 3.0, "effective_density_of_valence_states_at_300_K_per_cm3": 1.3e+20, "valence_top_at": "Γ", "distance_to_the_next_valence_band_eV": 0.18}, "structure": {"cell": {"a": 6.135, "b": 9.523, "c": 9.905, "beta": 92.62}, "sites": [["Na", "8f", 0.0643, 0.3237, 0.1052], ["Zn", "4e", 0, 0.7297, 0.25], ["Si", "8f", 0.1523, 0.0145, 0.1384], ["O", "4a", 0, 0, 0], ["O", "4e", 0, 0.0922, 0.25], ["O", "8f", 0.151, 0.3791, 0.8911], ["O", "8f", 0.2282, 0.1378, 0.6925]], "relaxed_in": "r²SCAN", "starting_structure": "a calculated one from the Materials Project"}, "ground_state": {"method": "r²SCAN", "program": "dft", "energy_above_hull_meV_per_atom": 13, "magnetic_order": "none"}, "notes_on_the_results": {"notes": ["The remaining notes are on the crystal's structure and ground state.", "The crystal lies 13 meV per atom above another structure of this formula, a measured one (COD 1527135) in space group Fdd2."]}, "run_times": {"this_property": ["r²SCAN single point with band energies, 5 runs (22 atoms, 32 k-points): from 8 s (bands at 55 k-points) to 25 s (bands at 320 k-points) on 16 vCPUs (AMD EPYC), summing to 84 s.", "r²SCAN single point with band energies (22 atoms, 32 k-points, bands at 5 k-points): 19 s on 4 vCPUs (AMD EPYC).", "BoltzTraP2, band interpolation and Boltzmann transport (22 atoms, 5 bands, 576 irreducible k-points): 21 s on 4 vCPUs (AMD EPYC).", "Together these used 25 vCPU-minutes."]}}